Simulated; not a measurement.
{"material": "P4₂/mnm RuO₂(101) on Pnma Cr₃C(010)", "family": "joints between two conductors", "design": {"substrate": "Cr3C", "film": "RuO2", "fit": 1}, "method": "One abrupt interface between two stoichiometric slabs in vacuum, at 0 K, with the film strained to the substrate. Indices are on the axes of each space group's standard setting. Each crystal was relaxed beforehand in r²SCAN+rVV10 in VASP. The learned potential PET-MAD ranked its faces and endings, and with D3 chose the arrangement, and but for magnetic metals and some other magnets set the film's thinning and inner displacements and each slab's far face, which DFT holds as they are. r²SCAN+rVV10 in our DFT code (PAW, 480 eV, dipole correction) relaxed up to 6 Å on each side of the interface, and the same atoms of each slab alone, for up to three pairs of endings. The values are those of the pair with the highest work of separation less the cost of its two cuts, which is the potential's less what the bare slabs gain in DFT.", "check_against_measurements": {"summary": "The works were compared with published values for 30 pairs. The 6 pairs of solid elements, whose values rest on estimated surface energies, were 0.27 J/m² off (root mean square), but the 24 of a metal on a carbide, nitride or boride, mostly measured as liquid drops and then raised by 28% (the median by which the solid metals' calculated surface energies exceed their liquids' measured surface tensions), were 1.3 J/m² too high on average, and their differences hardly beat predicting none (1.15 against 1.26 J/m²). The work functions of 41 faces, nearly all of elements, were 0.31 eV off, and 0.11 eV too low on average. Works between other compounds, and the distance, are unchecked. About a fifth of the library was added after this comparison: most of its magnets, ordered alloys and semimetals, every crystal of over 24 atoms, and those with Pr, Nd or a noble gas.", "properties": {"work of separation": {"bar": "missed, with an error in a change of 1.18 J/m², against a bar of 0.45 and 1.44 for predicting no change", "least_change_taken_as_resolved": "1.45 J/m²"}, "contact potential": {"bar": "missed, with an error in a change of 0.41 eV, against a bar of 0.30 and 0.82 for predicting no change", "least_change_taken_as_resolved": "0.45 eV"}}}, "warnings": ["Nothing tests how far the two crystals would react in time, or whether this interface could be grown. Other faces, endings or oxygen contents can give very different values."], "substrate": {"formula": "Cr3C", "space_group": "Pnma", "lattice_lengths_A": [5.187, 6.558, 4.47], "face": "(010)", "cells_in_the_ending": 1, "outer_planes_before_relaxing": "Cr₂, Cr₂ at 0.7 Å, Cr₂C₂ at 2.0 Å", "on_the_relaxed_bare_face": "each element's outermost atom lies at a depth of 0.0 Å for Cr and 1.9 Å for C", "bare_work_function_eV": 4.73}, "film": {"formula": "RuO2", "space_group": "P4_2/mnm", "lattice_lengths_A": [4.469, 4.469, 3.11], "face": "(101)", "cells_in_the_ending": 1, "outer_planes_before_relaxing": "O₂, Ru₂ at 0.8 Å, O₂ at 1.6 Å, O₂ at 2.6 Å", "on_the_relaxed_bare_face": "each element's outermost atom lies at a depth of 0.0 Å for O and 0.7 Å for Ru", "note": "The lattice lengths are the unstrained crystal's, and the bare levels the strained film's.", "bare_work_function_eV": 5.34}, "fit": "1 cell of RuO₂(101) on 1 of Cr₃C(010), with [010] along [001], in 23.2 Å² and 62 atoms; the film is strained by +0.0% and −4.7% in the plane and +2.0% along its normal", "values": {"work_of_separation_J_per_m2": 5.75, "shortest_distance_across_A": 1.86, "contact_potential_eV": 0.61}, "standard_errors": {}, "definitions": {"work_of_separation_J_per_m2": "The energy to part the interface into two relaxed slabs, with the film still strained.", "shortest_distance_across_A": "The shortest distance between an atom of the substrate and one of the film.", "contact_potential_eV": "The film's work function less the substrate's, on the bare faces that join."}, "search": ["the learned potential PET-MAD, with D3's dispersion, relaxed 48 placings of 3 pairs of endings, and has a work of separation of 5.63 J/m² for this one", "Cr₃C ends, before relaxing and in one cell of its face, in Cr₂, Cr₂ at 0.7 Å, Cr₂C₂ at 2.0 Å", "RuO₂ ends, before relaxing and in one cell of its face, in O₂, Ru₂ at 0.8 Å, O₂ at 1.6 Å, O₂ at 2.6 Å"], "other_endings": ["in the same DFT with Cr₃C ending in Cr₂, Cr₂C₂ at 1.3 Å, Cr₂ at 2.6 Å, which ranks 0.45 J/m² behind: contact potential +1.03 eV and work of separation 5.57 J/m², with a bare work function of 4.31 eV for Cr₃C and O–Cr nearest across (its joined cell's furthest atom, of Cr, moved 0.27 Å)"], "bonding": "shortest distance across 1.86 Å (O–Cr, the film's atom first); contacts within 1.17 times their covalent radii and 0.7 Å of both atoms' shortest: O–Cr 21.6 per nm² at 1.86–2.08 Å, Ru–Cr 8.6 per nm² at 2.39–2.53 Å", "structure": {"cell_A": [[4.47, 0.0, 0.0], [0.0, 5.187, 0.0], [0.0, 0.0, 38.4]], "symbols": "Cr Cr C C Cr Cr Cr Cr Cr Cr C C Cr Cr Cr Cr Cr Cr C C Cr Cr Cr Cr Cr Cr C C Cr Cr Cr Cr O O Ru Ru O O O O Ru Ru O O O O Ru Ru O O O O Ru Ru O O O O Ru Ru O O", "substrate_atoms": 32, "positions_from_the_learned_potential_A": [[3.82, 5.1, 6.88], [2.88, 2.51, 6.89], [0.19, 3.29, 6.91], [2.04, 0.69, 6.91], [0.68, 1.66, 7.9], [1.55, 4.25, 7.9], [3.76, 3.51, 8.78], [2.95, 0.91, 8.78], [0.71, 0.16, 9.98], [1.53, 2.75, 9.98], [4.18, 1.93, 10.02], [2.53, 4.52, 10.02], [2.95, 0.9, 11.28], [3.76, 3.5, 11.28], [1.52, 4.28, 12.01], [0.71, 1.69, 12.01], [3.78, 5.06, 13.29], [2.92, 2.46, 13.29], [0.32, 3.25, 13.29], [1.92, 0.65, 13.29], [0.68, 1.67, 14.53], [1.55, 4.28, 14.54], [3.8, 3.54, 15.3], [2.92, 0.95, 15.33], [0.71, 0.2, 16.58], [1.55, 2.76, 16.51], [4.14, 1.97, 16.58], [2.6, 4.58, 16.55], [2.95, 0.95, 17.94], [3.76, 3.5, 17.8], [1.65, 4.18, 18.42], [0.93, 1.78, 18.62], [2.21, 0.62, 31.52], [1.7, 3.22, 31.52], [0.93, 1.72, 30.75], [2.98, 4.31, 30.75], [3.93, 2.72, 29.96], [4.45, 0.13, 29.97], [2.24, 4.14, 28.98], [1.67, 1.54, 28.99], [0.82, 5.15, 28.19], [3.08, 2.56, 28.19], [3.93, 1.01, 27.35], [4.45, 3.6, 27.36], [2.18, 2.37, 26.42], [1.73, 4.96, 26.42], [0.84, 3.45, 25.59], [3.07, 0.86, 25.59], [3.92, 4.48, 24.78], [4.45, 1.89, 24.76], [2.23, 0.71, 23.8], [1.68, 3.31, 23.8], [0.83, 1.75, 22.99], [3.09, 4.31, 22.99], [3.89, 2.75, 22.16], [0.03, 0.14, 22.25], [2.32, 4.21, 21.2], [1.67, 1.65, 21.21], [0.94, 0.06, 20.42], [2.99, 2.65, 20.23], [3.91, 1.0, 19.53], [0.19, 3.52, 19.48]], "relaxed_positions_A": [[3.82, 5.1, 6.88], [2.88, 2.51, 6.89], [0.19, 3.29, 6.91], [2.04, 0.69, 6.91], [0.68, 1.66, 7.9], [1.55, 4.25, 7.9], [3.76, 3.51, 8.78], [2.95, 0.91, 8.78], [0.71, 0.16, 9.98], [1.53, 2.75, 9.98], [4.18, 1.93, 10.02], [2.53, 4.52, 10.02], [2.95, 0.9, 11.28], [3.76, 3.5, 11.28], [1.52, 4.28, 12.01], [0.71, 1.69, 12.01], [3.78, 5.06, 13.29], [2.92, 2.46, 13.29], [0.32, 3.25, 13.29], [1.92, 0.65, 13.29], [0.69, 1.67, 14.56], [1.53, 4.29, 14.55], [3.76, 3.52, 15.29], [2.95, 0.93, 15.35], [0.71, 0.15, 16.57], [1.56, 2.73, 16.48], [4.15, 1.96, 16.62], [2.59, 4.56, 16.55], [2.92, 0.91, 17.99], [3.74, 3.51, 17.82], [1.66, 4.15, 18.43], [0.91, 1.78, 18.58], [2.24, 0.61, 31.55], [1.73, 3.2, 31.55], [0.96, 1.71, 30.79], [3.01, 4.3, 30.78], [3.96, 2.71, 30.0], [4.48, 0.11, 30.0], [2.27, 4.12, 29.02], [1.7, 1.53, 29.02], [0.85, 5.14, 28.23], [3.11, 2.55, 28.22], [3.96, 1.0, 27.39], [4.48, 3.59, 27.39], [2.21, 2.36, 26.45], [1.76, 4.95, 26.46], [0.86, 3.43, 25.62], [3.1, 0.84, 25.62], [3.95, 4.47, 24.81], [4.47, 1.88, 24.79], [2.25, 0.69, 23.84], [1.71, 3.29, 23.83], [0.87, 1.73, 23.02], [3.11, 4.3, 23.01], [3.93, 2.73, 22.19], [0.05, 0.13, 22.26], [2.35, 4.2, 21.22], [1.71, 1.62, 21.25], [0.99, 0.06, 20.44], [3.01, 2.62, 20.28], [3.92, 0.98, 19.55], [0.2, 3.52, 19.48]], "largest_force_eV_per_A": 0.076}, "run_times": ["structure search with the learned potential PET-MAD and D3 (62 atoms): 390 s on 16 vCPUs (AMD EPYC).", "r²SCAN+rVV10 relaxation of a slab in our DFT code, 5 runs (30 to 62 atoms): 27 to 132 s each on 16 vCPUs (AMD EPYC).", "r²SCAN+rVV10 single point of a slab in our DFT code, 5 runs (30 to 62 atoms): 18 to 81 s each on 16 vCPUs (AMD EPYC)."]}